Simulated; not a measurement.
{"formula": "Co4IrGa5", "space_group": "P4/mmm", "property": "plasma frequency and Fermi velocity", "method": {"name": "r²SCAN", "program": "The DFT code and BoltzTraP2 26.3.1", "known_error": "In our tests on 28 metals, its plasma frequencies missed the measured ones by 13% in the median and were mostly too high, most of all in the magnets Fe and FeSn, at 1.7 and 2.6 times the measured."}, "notes": ["BoltzTraP2 interpolated the bands from 180 irreducible k-points. The sums over the Fermi surface are at 300 K, without spin–orbit coupling. The plasma frequency is Drude's, unscreened. All electrons are taken to have one mean free path λ, which isn't calculated. Correlations that make electrons heavier are left out.", "These are the figures of the magnetic order that is given, and can change much with that order.", "The remaining notes are on the crystal's structure and ground state.", "r²SCAN puts the magnetic metals Cr, Fe and Co too low in energy beside many of their compounds, so one that has been made can seem unstable, most of all where that element is among its competing phases.", "r²SCAN can give a metal moments that are too large, or that the real one lacks, and can choose the wrong order."], "values": {"plasma_frequency_eV": 4.33, "rms_fermi_velocity_1e5_m_per_s": 5.63, "resistivity_times_mean_free_path_1e-16_ohm_m2": 15.3, "lowest_plasma_frequency_eV": 3.01, "highest_plasma_frequency_eV": 4.86, "resistivity_times_mean_free_path_along_best_axis_1e-16_ohm_m2": 12.0, "resistivity_times_mean_free_path_along_worst_axis_1e-16_ohm_m2": 34.5}, "structure": {"cell": {"a": 2.922, "c": 14.192}, "sites": [["Co", "2g", 0, 0, 0.2071], ["Co", "2g", 0, 0, 0.4023], ["Ir", "1a", 0, 0, 0], ["Ga", "1d", 0.5, 0.5, 0.5], ["Ga", "2h", 0.5, 0.5, 0.1116], ["Ga", "2h", 0.5, 0.5, 0.3051]], "relaxed_in": "r²SCAN", "starting_structure": "a calculated one from the Alexandria database"}, "ground_state": {"method": "r²SCAN", "program": "dft", "energy_above_hull_meV_per_atom": 26, "magnetic_order": "antiferromagnetic"}, "notes_on_the_results": {"notes": ["The plasma frequency is 4.86 eV in the ab plane and 3.01 along c, with a root mean square of 4.33. On their own k-mesh, these sums have 0.27 states per eV and atom at the Fermi level.", "The resistivity times λ is 12.0 × 10⁻¹⁶ Ω m² in the ab plane and 34.5 along c, with a harmonic mean of 15.3."]}, "run_times": {"this_property": ["r²SCAN single point with band energies, 3 runs (10 atoms, 864 k-points, spin-polarised): from 33 s (bands at 77 k-points) to 42 s (bands at 320 k-points) on 16 vCPUs (AMD EPYC), summing to 1.8 min.", "BoltzTraP2, band interpolation and Boltzmann transport, 2 runs (10 atoms, 20 bands): 11 s (77 irreducible k-points) and 12 s (180 irreducible k-points) on 4 vCPUs (AMD EPYC).", "Together these used 31 vCPU-minutes."]}}